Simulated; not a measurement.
{"formula": "Ba2NiPdN", "space_group": "P4/mmm", "property": "relaxed structure and formation energy", "method": {"name": "r²SCAN", "program": "dft", "known_error": "On compounds other than oxides and halides in our tests, it missed measured formation enthalpies by 0.06 eV per atom and volumes by 1.6% on average. Its competing phases and elements may have used any of our builds. Put on one zero, their energies agreed within 0.13 meV per atom in nine of ten, but about one magnetic run in fifty ended in another state."}, "notes": ["A learned potential took the relaxation's first steps, and DFT finished it. No distortion of lower symmetry was looked for, except any that an order of spins or orbitals brings, so the crystal may be unstable against one.", "The hull is built from a list of measured and predicted phases of these elements, in the same method. Most of those were relaxed by a learned potential and then loosely by DFT, which in a few left the potential's cell as it was.", "In our tests the cohesive energies of 22 transition metals missed by 0.4 eV per atom on average, and a compound carries its elements' errors in proportion.", "The states at the Fermi level are averaged over about 0.1 eV.", "Our list of phases has no other structure of this formula, so none was compared."], "values": {"formation_energy_eV_per_atom": -0.535, "energy_above_hull_meV_per_atom": 52, "cohesive_energy_eV_per_atom": 4.06, "band_gap_eV": 0.0, "states_at_fermi_level_per_eV_per_atom": 0.35, "unenhanced_sommerfeld_coefficient_mJ_per_K2_per_mol_of_atoms": 0.82, "density_g_per_cm3": 6.56, "volume_Å3_per_atom": 22.99, "magnetic_order": "none", "dimensions_of_bonding": 3, "is_polar": false, "nearest_neighbours_Å": {"Ni–N": 1.76, "Ba–N": 2.85, "Ba–Pd": 3.35}, "neighbours": {"Ba": "2 N at 2.85 Å (180° apart), 4 Ni at 3.35 Å and 4 Pd at 3.35 Å", "Ni": "2 N at 1.76 Å (180° apart) and 8 Ba at 3.35 Å", "Pd": "8 Ba at 3.35 Å and 2 Pd at 3.53 Å", "N": "2 Ni at 1.76 Å (180° apart) and 4 Ba at 2.85 Å [NNi₂Ba₄ octahedron]"}, "shortest_distances_of_other_pairs_Å": {"Ba–Ba": 3.53, "Ni–Ni": 3.53}, "lowest_mixture_of_other_formulas": [{"formula": "BaNiN", "space_group": "Pnma", "share_of_atoms": 0.6, "formation_energy_eV_per_atom": -0.586, "structure_is_from": "the Materials Project"}, {"formula": "BaPd", "space_group": "P6_3/mmc", "share_of_atoms": 0.4, "formation_energy_eV_per_atom": -0.589, "structure_is_from": "the Materials Project"}], "energy_above_that_mixture_meV_per_atom": 52}, "structure": {"cell": {"a": 5.707, "c": 3.529}, "sites": [["Ba", "2e", 0, 0.5, 0.5], ["Ni", "1a", 0, 0, 0], ["Pd", "1c", 0.5, 0.5, 0], ["N", "1b", 0, 0, 0.5]], "relaxed_in": "r²SCAN", "before_relaxation": {"source": "a calculated one from the Alexandria database", "space_group": "P4/mmm", "cell": {"a": 5.759, "c": 3.577}, "sites": [["Ba", "2e", 0, 0.5, 0.5], ["Ni", "1a", 0, 0, 0], ["Pd", "1c", 0.5, 0.5, 0], ["N", "1b", 0, 0, 0.5]]}}, "notes_on_the_results": {"notes": ["The formation energy is relative to bcc Ba, ferromagnetic fcc Ni, fcc Pd (ferromagnetic in r²SCAN, unlike the real metal; the moments lower that metal by about 10 meV per Pd atom) and N₂ molecules.", "No lower state came from starting with parallel or opposed spins. The first, coarse run had moments, which died in the relaxation."]}, "run_times": {"relaxation_and_ground_state": ["The learned potential PET-OMat, first guess at the structure, which DFT may not use (5 atoms): 8 s on 4 vCPUs (AMD EPYC).", "r²SCAN single point, 13 runs: from 6 s (5 atoms, 252 k-points, light settings) to 28 s (10 atoms, 160 k-points, spin-polarised, light settings) on 4 vCPUs (AMD EPYC), summing to 2.5 min.", "r²SCAN relaxation, 2 runs (5 atoms, 350 k-points, spin-polarised): 18 s (4 steps) and 20 s (5 steps) on 4 vCPUs (AMD EPYC).", "r²SCAN single point with band energies (5 atoms, 384 k-points, bands at 188 k-points): 11 s on 4 vCPUs (AMD EPYC).", "Together these used 14 vCPU-minutes."]}}